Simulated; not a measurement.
{"formula": "MnFe6Ge6", "space_group": "P6/mmm", "property": "magnetocrystalline anisotropy and orbital moments", "method": {"name": "r²SCAN with spin–orbit coupling, in the projected form, by second variation, summed by tetrahedra, without the spins' canting", "program": "dft", "known_error": "On 20 ferromagnetic metals in our tests, given their measured structures and orders, it had the measured easy direction for 16 and the anisotropy constant within a factor of two for 10, but another order can reverse its sign. r²SCAN has no unique form for spins that can tilt. On 60 random magnets with small cells, in the DFT code but with smearing, older PAW data and coarser k-meshes, the spin–orbit part in its multicollinear form, which we trust less, differed from the projected form's by a median of 21%, and had the other sign for 6."}, "notes": ["The anisotropy field is 2K/M, the magnetic hardness is √(K/μ₀M²), and the bound on the energy product is for a coercivity as large as that field.", "The anisotropy is for 0 K, and includes the dipolar energy. We haven't tested the orbital moments against measurements.", "An element's sites are numbered as they come in the structure.", "The remaining notes are on the crystal's structure and ground state.", "r²SCAN puts the magnetic metals Cr, Fe and Co too low in energy beside many of their compounds, so one that has been made can seem unstable, most of all where that element is among its competing phases.", "r²SCAN can give a metal moments that are too large, or that the real one lacks, and can choose the wrong order."], "values": {"anisotropy_constant_MJ_per_m3": 0.69, "anisotropy_energy_meV_per_magnetic_atom": 0.11, "easy_axis": "c", "direction_is_clear_of_the_k_point_error": true, "anisotropy_field_T": 1.5, "magnetic_hardness_parameter": 0.82, "bound_on_the_energy_product_kJ_per_m3": 255, "spin_magnetisation_T": 1.13, "orbital_moments_μB": {"spins along c": {"Mn": 0.022, "Fe": 0.056, "Ge2": 0.002, "Ge3": -0.002}, "spins along a": {"Mn": 0.022, "Fe": 0.05, "Ge2": -0.002, "Ge3": 0.001}}}, "structure": {"cell": {"a": 5.012, "c": 8.121}, "sites": [["Mn", "1a", 0, 0, 0], ["Fe", "6i", 0.5, 0, 0.2484], ["Ge", "2c", "1/3", "2/3", 0], ["Ge", "2d", "1/3", "2/3", 0.5], ["Ge", "2e", 0, 0, 0.3383]], "relaxed_in": "r²SCAN", "starting_structure": "a calculated one, made by putting other elements into a structure from the Materials Project or the Crystallography Open Database and relaxing it with the learned potential PET-OMat"}, "ground_state": {"method": "r²SCAN", "program": "dft", "energy_above_hull_meV_per_atom": 37, "magnetic_order": "ferromagnetic"}, "notes_on_the_results": {"notes": ["Spin–orbit coupling is added to the collinear state by second variation. In r²SCAN the spin moments within atomic spheres are Mn 3.97, Fe 2.39, Ge1 −0.08, Ge2 −0.06, Ge3 −0.12 μB. The magnetic atoms are taken to be those of Mn and Fe.", "The easy axis is c. Spins at right angles to it, along a, cost 0.109 meV per magnetic atom more, so K = 0.69 MJ/m³, to within about 0.02 from the k-points and how they are summed.", "In meV per magnetic atom, the energy along a less that along c is made of +0.148 from spin–orbit coupling in second variation with smearing, +0.000 from removing the smearing and −0.040 from the dipolar fields between the atoms (without a sample's shape). Half the change in each element's spin–orbit energy is Mn +0.003, Fe +0.147, Ge −0.003. That splits what two elements cause together equally between them, and would add up to the first part if second order were exact.", "Orbital moments are means over a site's atoms, projected on orthogonalised (Löwdin) atomic orbitals, in second variation, and positive where parallel to the atom's spin.", "The dipolar part is summed over the spin density of the run without spin–orbit coupling. It leaves out each atom's field on itself, taking an atom to be all the points that lie nearest to it. With touching spheres as the atoms, it would be −0.039 meV per magnetic atom, in place of −0.040.", "In its projected form, r²SCAN sees the spin density only along the direction that is being tested, so a tilt of the spins away from that direction has no exchange field. Symmetry lets the spins cant when they lie along some of these directions. The projected form leaves out the energy of that canting, which can exceed the whole anisotropy, and reverse its sign.", "The finest k-mesh has 2,560 points. The directions' energies are summed on it by tetrahedra, which have no smearing but converge more slowly with the k-mesh. The density, the spin and orbital moments and the elements' shares have a Gaussian smearing of 0.1 eV. The PAW data and the cutoff, of 561 eV, are the defaults of the DFT code."]}, "run_times": {"this_property": ["r²SCAN single point (13 atoms, 320 k-points, spin-polarised): 31 s on 4 vCPUs (Intel Xeon).", "NumPy and SciPy, dipolar sum over the spin density: 8 s on 4 vCPUs (Intel Xeon).", "r²SCAN single point with force-theorem magnetic anisotropy, continued from the converged state (13 atoms, 320 k-points, 2,560-point k-mesh for the non-self-consistent bands, spin-polarised): 4.8 min on 4 vCPUs (Intel Xeon).", "Together these used 22 vCPU-minutes."]}}